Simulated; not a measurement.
{"title": "HBr splitting its H–Br bond, from starts over Y and O, on hydroxylated bixbyite Y₂O₃(111), with 3.1 bridging OH per nm²", "sort": "an etchant's dissociation", "process": "chemical etching, by neutral molecules or atoms in a vacuum, with no ions, light or solvent", "equation": "the surface + HBr(g) → Br (on 1 Y) + H (on 1 O)", "notation": "A star marks an atom that is bound to the rest of the solid, a dot a dangling bond, and (g) one molecule or atom in the gas.", "surface": "hydroxylated bixbyite Y₂O₃(111), with 3.1 bridging OH per nm².", "molecules": ["HBr, hydrogen bromide"], "series": [{"series": "A molecule parts over two of the surface's atoms (the proton's relay: none; the surface: hydroxylated bixbyite Y₂O₃(111), with 3.1 bridging OH per nm²; the atoms to which its halves are drawn: Y and O)", "what_changes": "the etchant", "here": "HBr"}, {"series": "A molecule parts over two of the surface's atoms (the etchant: HBr; the proton's relay: none; the atoms to which its halves are drawn: a cation and O)", "what_changes": "the surface and its site", "here": "hydroxylated bixbyite Y₂O₃(111), with 3.1 bridging OH per nm²; Y and O"}], "method": {"slab": "The slab was cut from the bulk crystal, with 3 trilayers, of which the lowest is held. Water was split on it, at places that were sought with the learned potential PET-MAD and ranked in r²SCAN+rVV10. Its back has the same ending, which is held too. For this record DFT relaxed all but the 49 held atoms of the slab's 138 (Y₄₈H₁₂O₇₈), in a periodic cell of 14.97 by 14.97 Å at 120° (1.94 nm²) that is 25 Å high.", "dft": "Plane-wave PAW DFT, with a cutoff of 540 eV (around which the plane waves fade out), the Γ point alone, Gaussian smearing of 0.01 eV and a dipole correction. Each gas is one molecule in a box, at the same cutoff. Structures were converged on r²SCAN+rVV10's own forces, to 0.03 eV/Å unless a doubt says otherwise, by our optimiser, in which a learned potential only chooses the next point. Each energy is then a single point with a search for lower electronic states, magnetic ones included. The values in HSE06-D3(BJ), rev-vdW-DF2, RPBE and ωB97M-V are such single points on r²SCAN+rVV10's structures, and not those methods' own minima or saddles. RPBE has no dispersion term, so can put a state that dispersion binds, as it does a large adsorbed molecule, far too high.", "search": "Paths were searched with the potential PET-MAD (PET-MAD-S 1.6, learned from r²SCAN without spin), with D3(BJ) added. From 3 choices of reacting atoms it relaxed 128 poses with the bonds half made, tried to climb from 6 of them to saddles, and drove the bonds from 16 other starts, and found 16 paths, repeats included. One of the lowest paths was then tried in DFT. A lower path, or another reaction altogether, may exist. Any barrier between the gas and the path's start wasn't searched for in DFT. Beside those counts, a second search from 25 new starts, with another learned potential, offered DFT no further path.", "zero_point_terms": "They are harmonic, from the vibrations of 10 atoms at and around the reacting bonds, with all the others held."}, "known_errors": ["This sort of step hasn't been checked against measurements. Where 17 saddles from the same search were set against experiments, mostly for small molecules on silicon and metals, r²SCAN+rVV10's energy from the gas was off by 0.38 eV on average (70% of their mean size), and too low in 16.", "In a random 44 steps with a whole barrier, a harder search from another seed moved that by a mean 0.04 eV (3%), and lowered no highest saddle by over 0.05 eV, but in two it found only a barrier 0.3 or 0.5 eV (5 or 48%) higher. Of eight with a partial or stray path, it lowered one by 1.05 eV (75% of those barriers' mean). Of 11 with no barrier, it gave a saddle in one. ", "Energies are electronic ones, extrapolated to no smearing, with no zero-point, thermal or entropy terms and no spin–orbit coupling. They hold for this slab and coverage, and the slab's size wasn't varied for this case."], "reacting_bonds": {"mechanism_searched": "The molecule's Br is drawn towards Y, but may end elsewhere. Its H is drawn towards O, but may end elsewhere.", "site_and_mechanism": "over two bonded atoms", "bonds_to_break": ["Br139–H140"], "pairs_that_the_search_drew_together": ["Y112–Br139", "O126–H140"]}, "outcome": "No barrier was found along this path. DFT followed it downhill to the reacted state. It starts 0.28 eV below the reactants apart, with the gas's nearest atom 2.6 Å from one of the surface's. The lowest product found is Br (on 3 Y) + H (on 1 O).", "values": [{"quantity": "barrier from the path's start to its end", "definition": "No saddle was found, in r²SCAN+rVV10. The other methods didn't test that.", "eV": {"r²SCAN+rVV10": 0.0}}, {"quantity": "reaction energy", "definition": "The energy of the path's end less that of the reactants apart. It's negative where the step releases energy. The product is the minimum in which this path ends, and may not be the lowest.", "eV": {"r²SCAN+rVV10": -2.43, "HSE06-D3(BJ)": -2.57, "rev-vdW-DF2": -2.15, "RPBE": -1.73, "ωB97M-V": -2.44}, "agreement": "The slab's 4 methods with dispersion agree on the sign, and span 0.42 eV, or 17% of r²SCAN+rVV10's value. RPBE, without dispersion, has the same sign as r²SCAN+rVV10.", "zero_point_term_to_add_eV": {"r²SCAN+rVV10": 0.15}}, {"quantity": "reaction energy to the lowest product found", "definition": "The energy of the same bond's splitting, to the lowest product found, which a separate search for this surface's adsorbed forms had reached, and DFT relaxed again here. No path to that product was calculated. This case's series take this value. In it Y104 is bonded to O100, O101, O80, O94, O122, O130 and Br139; O122 is bonded to H140, Y106, Y111 and Y104; Br139 is bonded to Y104, Y102 and Y103; H140 is bonded to O122.", "eV": {"r²SCAN+rVV10": -3.07, "HSE06-D3(BJ)": -3.18, "rev-vdW-DF2": -2.73, "RPBE": -2.22, "ωB97M-V": -3.14}, "agreement": "The slab's 4 methods with dispersion agree on the sign, and span 0.45 eV, or 15% of r²SCAN+rVV10's value. RPBE, without dispersion, has the same sign as r²SCAN+rVV10."}], "states": {"about": "All of these are r²SCAN+rVV10's, unless a key names another method. An atom's number is its place in the cell, and a bonded neighbour is any atom within about 1.3 times the sum of the covalent radii, which at a saddle can be a mere contact. Energies count from the surface before the step, with any arriving gas far away. Stiff vibrations are the harmonic ones above 1300 cm⁻¹, of the atoms around the reacting bonds alone. A slab's gap and edges are those of the whole thin slab at its k-points, surface states and underside included, so they aren't the material's own. Where a molecule has no bound empty level, its LUMO is a state of its box. The dipole is the whole cell's, and is positive where its positive end is on top.", "in_order": [{"state": "the surface before the step", "is": "a minimum", "bonded_neighbours_Å": {"Y112": "O87 2.18, O126 2.20, O118 2.22, O119 2.25, O97 2.43", "O126": "Y112 2.20, Y106 2.22, Y115 2.23"}, "bader_charges_e": {"Y112": 2.19, "O126": -1.46}, "gap_eV": {"r²SCAN+rVV10": 3.87, "HSE06-D3(BJ)": 4.67}, "band_edges_from_the_vacuum_eV": {"r²SCAN+rVV10": {"highest_filled": -5.13, "lowest_empty": -1.26}, "HSE06-D3(BJ)": {"highest_filled": -5.8, "lowest_empty": -1.14}}, "dipole_e_Å": 0.03}, {"state": "the arriving gas", "is": "a molecule of HBr", "lengths_Å": {"Br139–H140": 1.42}, "stiff_vibrations_per_cm": [2637], "bonded_neighbours_Å": {"Br139": "H140 1.42", "H140": "Br139 1.42"}, "bader_charges_e": {"Br139": -0.13, "H140": 0.13}, "homo_lumo_gap_eV": {"r²SCAN+rVV10": 6.8, "HSE06-D3(BJ)": 7.31}}, {"state": "the path's start", "is": "no minimum, but the point from which DFT's free relaxation began, as the potential's search placed it", "energy_eV": -0.28, "lengths_Å": {"Br139–H140": 1.43, "Y112–Br139": 4.69, "O126–H140": 2.61}}, {"state": "the path's end", "is": "a minimum", "energy_eV": -2.43, "lengths_Å": {"Br139–H140": 2.46, "Y112–Br139": 4.69, "O126–H140": 0.97}, "stiff_vibrations_per_cm": [3638], "bonded_neighbours_Å": {"Y112": "O87 2.15, O118 2.16, O119 2.22, O126 2.31, O97 2.36", "O126": "H140 0.97, Y112 2.31, Y106 2.35, Y115 2.47", "Br139": "Y115 2.97", "H140": "O126 0.97"}, "bader_charges_e": {"Y112": 2.19, "O126": -1.39, "Br139": -0.79, "H140": 0.58, "sum over the atoms from the gas": -0.21}, "gap_eV": {"r²SCAN+rVV10": 3.92, "HSE06-D3(BJ)": 4.71}, "dipole_e_Å": -0.8, "other_bonds_since_the_reactants": "Y115–Br139 formed"}]}, "structures": {"about": "Positions in Å of the reacting groups and the atoms that hold them, with the vacuum along +z. The minima and saddles are r²SCAN+rVV10's. The slab is periodic in its plane, so two bonded atoms may be printed a cell apart.", "the path's start": "O87 9.28 3.39 12.40; O97 9.54 0.84 13.60; Y106 13.19 3.16 14.23; Y112 9.35 3.05 14.56; Y115 11.31 0.14 14.60; O118 7.34 2.19 14.92; O119 9.39 5.26 14.93; O126 11.34 2.31 15.20; Br139 10.46 2.71 19.10; H140 10.93 2.73 17.75", "the path's end": "O87 9.26 3.40 12.40; O97 9.59 0.89 13.67; Y106 13.30 3.18 14.15; Y112 9.24 3.06 14.53; Y115 11.31 0.03 14.70; O118 7.31 2.19 14.91; O119 9.38 5.25 14.93; O126 11.35 2.44 15.23; Br139 11.54 0.41 17.63; H140 11.47 2.41 16.20"}, "run_times": ["search for the step's paths with the learned potential PET-MAD and D3(BJ) (140 atoms): 578 s on 16 vCPUs (Intel Xeon).", "starts for a second search with the learned potential PET-MAD and D3(BJ) (140 atoms): 403 s on 8 vCPUs (AMD EPYC).", "searches for saddles and their ends with a learned potential, and not DFT (140 atoms): 11 s on one shared H100.", "r²SCAN+rVV10 relaxation, with the learned potential PET-MAD choosing the steps, 2 runs (138 to 140 atoms): 113 to 175 s each on 16 vCPUs (AMD EPYC 9755, Intel Xeon).", "r²SCAN+rVV10 single point, with a search for lower electronic states, 4 runs (138 to 140 atoms): 135 to 262 s each on 16 vCPUs (AMD EPYC, AMD EPYC 9755, Intel Xeon).", "r²SCAN+rVV10 relaxation of a molecule in the DFT code, with the learned potential PET-MAD choosing the steps (2 atoms): 13 s on 8 vCPUs (AMD EPYC).", "r²SCAN+rVV10 single point of a molecule in the DFT code, with a search for lower electronic states (2 atoms): 16 s on 8 vCPUs (AMD EPYC).", "r²SCAN+rVV10 search for saddles and their ends in the DFT code, with the learned potential PET-MAD choosing the steps (140 atoms): 248 s on 16 vCPUs (Intel Xeon).", "rev-vdW-DF2 single point, with a search for lower electronic states, 3 runs (138 to 140 atoms): 87 to 140 s each on 16 vCPUs (AMD EPYC, AMD EPYC 9755, Intel Xeon).", "RPBE single point, with a search for lower electronic states, 3 runs (138 to 140 atoms): 57 to 111 s each on 16 vCPUs (AMD EPYC, AMD EPYC 9755, Intel Xeon).", "HSE06-D3(BJ) single point, with a search for lower electronic states, 3 runs (138 to 140 atoms): 20 to 22 s each on one H100.", "ωB97M-V single point, with a search for lower electronic states, 3 runs (138 to 140 atoms): 44 to 123 s each on one H100.", "rev-vdW-DF2 single point of a molecule in the DFT code, with a search for lower electronic states (2 atoms): 11 s on 8 vCPUs (AMD EPYC).", "RPBE single point of a molecule in the DFT code, with a search for lower electronic states (2 atoms): 6 s on 8 vCPUs (AMD EPYC).", "HSE06-D3(BJ) single point of a molecule in the DFT code, with a search for lower electronic states (2 atoms): 13 s on 8 vCPUs (AMD EPYC).", "ωB97M-V single point of a molecule in the DFT code, with a search for lower electronic states (2 atoms): 33 s on 8 vCPUs (AMD EPYC).", "r²SCAN+rVV10 force constants by finite differences in the DFT code, 2 runs (138 to 140 atoms): 756 to 1,425 s each on 16 vCPUs (Intel Xeon).", "r²SCAN+rVV10 force constants by finite differences in the DFT code (2 atoms): 20 s on 8 vCPUs (AMD EPYC)."]}